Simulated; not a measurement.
{"material": "amorphous SiO₂/largely crystalline HfO₂ with an oxide layer of Sr", "family": "dipole layers between amorphous silica and largely crystalline hafnia", "design": {"dopant": "Sr", "codopant": null, "share": 50}, "added_cations_1e14_per_cm2": {"Sr": 7.26}, "method": "Learned potentials made this structure. NEP89 quenched the two films, and PET-MAD relaxed them, and then, with every mass set to 25 u, melted the middle of the stack at 5000 K, held it at 3200 K for 4.5 ps, cooled it to 1400 K in 9 ps and then to 100 K, and relaxed it. r²SCAN at 500 eV (PAW, Γ point, dipole correction) then relaxed it for up to 12 steps, towards 0.12 eV/Å. Atoms tagged 0 stayed where the potentials put them, and those tagged 2 moved as one body. The undoped stacks' and crystalline oxides' values were calculated beforehand in the DFT code, with the same PAW files. A threshold shift is the vacuum step of a blank, which is the same stack with a layer of HfO₂, less this stack's.", "check_against_measurements": "This method missed its check: for six elements, differences between mean shifts were 0.32 V off, where 0.25 was allowed and predicting no change gives 0.44. That supports a large change's direction, and not its size. The other quantities are unchecked. Measured with Sr alone, in other stacks: the most negative of five caps of unknown dose (Kirsch et al., Applied Physics Letters, 2008), whose shifts were 0.25 to 0.6 V in size (Sivasubramani et al., VLSI Symposium 2007).", "limits": "There is no silicon channel, gate metal or fixed charge, and the layer was put at the interface by hand. The potentials have no explicit long-range electrostatics. PET-MAD's energies favour large dipoles more than r²SCAN's do, so it probably exaggerates differences between layers. The slab's free faces can set its gap. The melt's height is fixed by an assumed volume for each oxide, which the added thickness mostly repeats.", "note": "This is one small glass. Its step scatters from glass to glass by 0.6 to 1.2 V, depending on the layer, so only the mean of many is a prediction. A state's shares are as the DFT code divides it among the atoms, and another division would give other shares.", "zero_of_the_shifts": "The blank only adds HfO₂ to HfO₂, which should shift nothing, yet its vacuum step lies 0.26 ± 0.05 V from that of the stack with no layer, for an unknown cause. So the zero of these shifts is unsure by about that much, and those from the blank were mostly more negative than the measured ones.", "threshold_shift_of_all_cells_V": {"mean": -1.185, "standard_error": 0.085, "cells": 127, "mean_from_the_stack_with_no_layer": -0.909}, "r2SCAN": {"vacuum_step_hafnia_less_silica_eV": 0.118, "slab_gap_eV": 3.7, "highest_filled_state_shares": {"Si": 0.0, "O": 0.94, "Hf": 0.05, "Sr": 0.01}, "lowest_empty_state_shares": {"Si": 0.23, "O": 0.69, "Hf": 0.01, "Sr": 0.06}, "threshold_shift_V": -2.14, "largest_force_left_eV_per_angstrom": 0.042, "dopants": {"Sr": {"effective_coordination_number": 5.44, "oxygen_bond_angstrom": 2.554, "share_of_its_oxygens_on_Si": 0.5, "share_of_its_oxygens_on_Hf": 0.69}}, "Si_O_Si_bridges": 41, "oxygens_on_one_Si": 15, "O_O_bonds": 0}, "structure_from_the_learned_potentials": {"cell_angstrom": [10.5, 10.5, 29.0], "elements": "Si O Si O Si O Si Si O O O Si O Si O O O Si O O O O Si O Si O O O O Si O O O O O O Si Si Si Si Si O O O O O Si O O O O O O O O O Si O O O Si Si O O O Si O Si O O Si Si O O Hf Hf O O Hf O Hf O O O O Hf Hf O Hf O Hf O O Hf O O O O O Hf O Hf O O O O Hf O O O O Hf O O Hf O O Hf Hf O O Hf O Hf Hf O Hf O O O Hf O O O Hf O O O O O O Hf Hf O O Sr Sr O O Sr O O Sr O O Sr Sr Sr Sr O", "tags": "0101000011111101111111011001100100101110100001111000001000010100110100101212211221211221122211122111212111112212111122111222121212212212221212221111111111111111", "positions_angstrom": [[3.743, 9.258, 7.22], [3.069, 7.547, 12.664], [0.996, 9.025, 6.378], [2.596, 1.721, 9.823], [5.669, 6.847, 7.386], [3.729, 0.395, 7.433], [1.188, 6.043, 6.059], [9.689, 3.949, 5.827], [10.448, 0.983, 15.914], [2.139, 2.296, 16.459], [7.247, 3.198, 12.167], [8.705, 0.863, 9.216], [2.271, 6.871, 9.886], [1.941, 5.37, 10.371], [6.398, 7.084, 8.811], [8.194, 9.431, 15.832], [1.876, 5.232, 12.003], [7.525, 4.787, 12.129], [0.47, 4.736, 9.869], [8.815, 9.832, 9.612], [6.449, 5.536, 13.121], [4.021, 0.105, 11.431], [3.985, 4.706, 6.18], [1.621, 1.049, 12.168], [2.473, 0.53, 10.942], [5.349, 4.508, 5.254], [6.988, 3.467, 7.088], [8.79, 1.712, 10.655], [4.728, 1.424, 13.702], [10.188, 5.199, 8.493], [9.614, 4.097, 7.455], [0.099, 7.94, 10.109], [8.946, 6.193, 8.778], [3.477, 3.138, 6.419], [5.759, 7.186, 15.29], [4.702, 2.614, 8.5], [4.962, 1.286, 12.149], [8.306, 8.688, 17.282], [3.791, 2.853, 9.84], [4.295, 1.884, 7.116], [7.794, 1.68, 11.999], [2.595, 9.152, 6.07], [4.532, 5.652, 7.43], [8.241, 4.316, 5.122], [0.747, 9.041, 7.989], [3.099, 4.331, 9.857], [2.375, 6.247, 13.291], [8.034, 7.712, 10.754], [8.637, 9.831, 18.395], [8.18, 1.117, 6.084], [0.695, 7.567, 5.712], [9.844, 1.242, 8.093], [0.072, 10.287, 5.89], [0.232, 5.026, 5.241], [1.938, 9.577, 10.466], [2.716, 5.594, 5.655], [6.854, 4.629, 5.937], [5.634, 1.477, 6.303], [7.288, 1.22, 8.495], [6.482, 0.762, 11.766], [9.772, 1.103, 6.442], [9.336, 8.753, 10.753], [5.046, 8.304, 6.883], [3.22, 8.6, 8.613], [7.198, 5.282, 10.604], [7.68, 6.55, 9.712], [6.85, 6.189, 6.446], [1.529, 8.393, 9.338], [0.929, 5.877, 7.67], [10.278, 2.436, 5.643], [6.632, 5.963, 14.689], [7.044, 1.832, 6.998], [9.231, 7.351, 17.516], [3.054, 3.111, 21.865], [6.962, 3.292, 17.01], [1.806, 6.603, 23.452], [5.909, 4.858, 23.875], [7.046, 2.498, 19.039], [3.379, 10.107, 19.621], [0.659, 4.854, 23.878], [1.806, 3.105, 23.452], [6.716, 1.407, 16.085], [8.304, 3.105, 21.866], [4.858, 2.92, 17.517], [2.5, 9.618, 15.338], [9.717, 8.353, 22.347], [7.056, 3.106, 23.452], [4.502, 8.373, 20.204], [5.176, 3.262, 19.382], [0.661, 8.354, 23.872], [4.468, 8.357, 22.347], [5.583, 10.107, 22.062], [6.04, 4.979, 18.452], [9.95, 5.654, 18.296], [3.087, 5.445, 14.458], [0.661, 1.356, 23.874], [8.303, 6.608, 21.865], [9.764, 1.299, 20.2], [8.201, 6.152, 14.978], [5.658, 6.484, 17.294], [3.102, 4.859, 23.824], [0.278, 3.021, 16.26], [0.332, 6.602, 22.062], [4.32, 1.468, 20.156], [6.775, 8.111, 17.73], [1.954, 8.57, 19.725], [0.026, 9.826, 19.351], [9.704, 4.782, 20.222], [0.334, 3.106, 22.061], [3.052, 10.105, 21.864], [1.708, 0.66, 19.104], [9.718, 4.854, 22.348], [0.351, 3.697, 14.292], [0.01, 3.152, 18.27], [1.885, 0.244, 16.818], [8.625, 1.318, 13.326], [8.353, 1.359, 23.823], [1.804, 10.104, 23.449], [8.51, 0.911, 15.311], [4.007, 4.793, 20.167], [8.698, 2.898, 15.901], [9.718, 1.356, 22.348], [5.91, 1.356, 23.877], [7.054, 6.606, 23.45], [8.908, 3.032, 19.611], [3.103, 8.356, 23.822], [2.965, 6.805, 19.726], [3.102, 1.357, 23.817], [1.42, 5.908, 18.824], [8.35, 4.857, 23.82], [4.468, 4.857, 22.348], [9.678, 8.347, 20.308], [8.353, 8.356, 23.824], [8.302, 10.107, 21.866], [9.975, 5.473, 14.409], [5.582, 3.106, 22.063], [3.053, 6.606, 21.865], [5.911, 8.358, 23.874], [0.905, 6.807, 13.96], [0.33, 10.105, 22.062], [9.06, 5.006, 12.582], [4.47, 1.356, 22.346], [7.056, 10.106, 23.453], [5.582, 6.608, 22.06], [3.743, 10.189, 17.676], [1.849, 7.332, 16.449], [0.244, 2.979, 12.034], [9.613, 9.339, 12.174], [8.402, 4.41, 17.986], [4.378, 8.14, 10.796], [6.105, 4.771, 15.749], [3.853, 6.9, 17.843], [3.937, 3.291, 15.151], [4.607, 2.622, 11.228], [0.154, 5.227, 16.382], [1.216, 9.32, 13.231], [7.195, 8.671, 20.155], [5.126, 9.948, 15.673], [1.843, 3.049, 19.771], [0.672, 9.319, 17.506]]}, "structure_after_r2SCAN": {"cell_angstrom": [10.5, 10.5, 29.0], "elements": "Si O Si O Si O Si Si O O O Si O Si O O O Si O O O O Si O Si O O O O Si O O O O O O Si Si Si Si Si O O O O O Si O O O O O O O O O Si O O O Si Si O O O Si O Si O O Si Si O O Hf Hf O O Hf O Hf O O O O Hf Hf O Hf O Hf O O Hf O O O O O Hf O Hf O O O O Hf O O O O Hf O O Hf O O Hf Hf O O Hf O Hf Hf O Hf O O O Hf O O O Hf O O O O O O Hf Hf O O Sr Sr O O Sr O O Sr O O Sr Sr Sr Sr O", "tags": "0101000011111101111111011001100100101110100001111000001000010100110100101212211221211221122211122111212111112212111122111222121212212212221212221111111111111111", "positions_angstrom": [[3.743, 9.258, 7.22], [3.11, 7.594, 12.536], [0.996, 9.025, 6.378], [2.564, 1.757, 9.762], [5.669, 6.847, 7.386], [3.729, 0.395, 7.433], [1.188, 6.043, 6.059], [9.689, 3.949, 5.827], [10.486, 1.148, 15.773], [2.196, 2.449, 16.224], [7.153, 3.223, 12.101], [8.702, 0.866, 9.205], [2.233, 6.889, 9.844], [1.951, 5.384, 10.323], [6.398, 7.084, 8.811], [8.222, 9.588, 15.591], [1.954, 5.238, 11.942], [7.498, 4.798, 12.03], [0.472, 4.732, 9.856], [8.78, 9.833, 9.596], [6.428, 5.627, 12.956], [4.037, 0.14, 11.314], [3.985, 4.706, 6.18], [1.66, 1.088, 12.129], [2.476, 0.564, 10.886], [5.349, 4.508, 5.254], [6.988, 3.467, 7.088], [8.792, 1.771, 10.589], [4.76, 1.419, 13.616], [10.188, 5.199, 8.493], [9.614, 4.097, 7.455], [0.083, 7.968, 10.124], [8.946, 6.193, 8.778], [3.477, 3.138, 6.419], [5.782, 7.388, 15.042], [4.702, 2.614, 8.5], [4.97, 1.307, 12.062], [8.343, 8.861, 17.045], [3.761, 2.882, 9.806], [4.295, 1.884, 7.116], [7.775, 1.74, 11.914], [2.595, 9.152, 6.07], [4.532, 5.652, 7.43], [8.241, 4.316, 5.122], [0.747, 9.041, 7.989], [3.096, 4.362, 9.759], [2.409, 6.312, 13.188], [8.018, 7.702, 10.749], [8.693, 10.028, 18.128], [8.18, 1.117, 6.084], [0.695, 7.567, 5.712], [9.844, 1.242, 8.093], [0.072, 10.287, 5.89], [0.232, 5.026, 5.241], [1.901, 9.629, 10.423], [2.716, 5.594, 5.655], [6.854, 4.629, 5.937], [5.634, 1.477, 6.303], [7.288, 1.22, 8.495], [6.488, 0.794, 11.656], [9.772, 1.103, 6.442], [9.302, 8.766, 10.748], [5.046, 8.304, 6.883], [3.22, 8.6, 8.613], [7.173, 5.242, 10.493], [7.679, 6.546, 9.697], [6.85, 6.189, 6.446], [1.516, 8.404, 9.347], [0.929, 5.877, 7.67], [10.278, 2.436, 5.643], [6.658, 6.152, 14.489], [7.044, 1.832, 6.998], [9.249, 7.522, 17.276], [3.097, 3.371, 21.623], [7.019, 3.488, 16.825], [1.848, 6.863, 23.21], [5.952, 5.118, 23.633], [7.085, 2.741, 18.842], [3.432, 10.348, 19.395], [0.702, 5.114, 23.636], [1.849, 3.365, 23.209], [6.764, 1.587, 15.944], [8.347, 3.365, 21.624], [4.902, 3.182, 17.323], [2.569, 9.731, 15.136], [9.76, 8.613, 22.105], [7.099, 3.366, 23.21], [4.546, 8.621, 19.958], [5.222, 3.524, 19.185], [0.704, 8.614, 23.63], [4.511, 8.617, 22.105], [5.626, 10.367, 21.82], [6.12, 5.23, 18.274], [10.008, 5.846, 18.088], [3.11, 5.576, 14.402], [0.704, 1.616, 23.632], [8.346, 6.869, 21.623], [9.821, 1.541, 19.946], [8.23, 6.357, 14.716], [5.704, 6.68, 17.073], [3.145, 5.119, 23.582], [0.342, 3.184, 16.078], [0.374, 6.862, 21.82], [4.341, 1.725, 19.917], [6.806, 8.319, 17.495], [2.0, 8.822, 19.503], [0.084, 10.038, 19.101], [9.734, 5.042, 19.996], [0.376, 3.366, 21.819], [3.095, 10.365, 21.622], [1.755, 0.874, 18.817], [9.761, 5.114, 22.106], [0.41, 3.824, 14.116], [0.084, 3.446, 18.071], [1.951, 0.395, 16.591], [8.668, 1.43, 13.204], [8.396, 1.619, 23.581], [1.847, 10.364, 23.207], [8.548, 1.079, 15.188], [4.043, 5.067, 19.929], [8.752, 3.088, 15.702], [9.761, 1.616, 22.106], [5.953, 1.616, 23.635], [7.097, 6.866, 23.208], [8.951, 3.273, 19.411], [3.146, 8.616, 23.58], [3.014, 7.055, 19.503], [3.145, 1.618, 23.575], [1.476, 6.167, 18.572], [8.393, 5.117, 23.578], [4.511, 5.117, 22.106], [9.72, 8.578, 20.061], [8.396, 8.616, 23.582], [8.345, 10.367, 21.624], [9.991, 5.58, 14.238], [5.625, 3.366, 21.821], [3.096, 6.866, 21.623], [5.954, 8.619, 23.632], [0.923, 6.893, 13.762], [0.372, 10.365, 21.82], [9.043, 4.994, 12.434], [4.513, 1.616, 22.104], [7.099, 10.366, 23.211], [5.625, 6.868, 21.818], [3.81, 10.397, 17.453], [1.908, 7.46, 16.256], [0.235, 2.979, 11.966], [9.548, 9.388, 12.155], [8.455, 4.606, 17.766], [4.458, 8.172, 10.764], [6.16, 4.981, 15.573], [3.916, 7.115, 17.623], [4.019, 3.406, 14.993], [4.563, 2.663, 11.197], [0.183, 5.397, 16.158], [1.191, 9.37, 13.146], [7.25, 8.869, 19.925], [5.202, 10.064, 15.504], [1.923, 3.241, 19.528], [0.731, 9.471, 17.266]]}, "run_times": ["melt and quench of 2 cells with the learned potential PET-MAD, 64 runs (160 atoms): 2,060 to 5,392 s each on 4 vCPUs (AMD EPYC, Intel Xeon).", "r²SCAN relaxation, 127 runs (160 atoms): 83 to 706 s each on 16 vCPUs (AMD EPYC, Intel Xeon).", "HSE06 single point, 4 runs (160 atoms): 406 to 810 s each on 16 vCPUs (AMD EPYC, Intel Xeon)."]}